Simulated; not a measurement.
{"formula": "Sr3PbNiO6", "space_group": "R-3c", "property": "effective masses", "method": {"name": "r²SCAN+U without spin–orbit coupling or phonons, as the bare bands' conductivity masses, averaged over each edge's carriers at 300 K", "program": "The DFT code and BoltzTraP2 26.3.1"}, "notes": ["A carrier's mass is the harmonic mean over directions.", "The distance to the next band is the least at one k-point, among the states within 0.1 eV of the edge.", "The masses are averaged over magnetic domains.", "Spin–orbit coupling on its heavy atoms can change the masses markedly.", "The moments are held in their order, which a real crystal may have lost at 300 K. Another order, even of nearly the same energy, can halve or double a heavy mass.", "These masses can depend strongly on the U, and with the same U two codes differed by a quarter in one of our tests. Real carriers in such a crystal may hop as small polarons, which are left out.", "The remaining notes are on the crystal's structure and ground state.", "In our tests on oxides of divalent Mn or Ni, the gap in r²SCAN with a U was mostly too narrow, by up to 1.8 eV.", "r²SCAN+U can choose the wrong magnetic order, or give one to a crystal that really has none."], "caution": "Some of these results are doubtful; see the notes after them.", "structure": {"cell": {"a": 9.711, "c": 11.369}, "sites": [["Sr", "18e", 0.3723, 0, 0.25], ["Pb", "6a", 0, 0, 0.25], ["Ni", "6b", 0, 0, 0], ["O", "36f", 0.0202, 0.1766, 0.3836]], "relaxed_in": "r²SCAN+U (U = 2.4 eV on Ni)", "starting_structure": "a calculated one from the Materials Project"}, "values": {"electron_mass_mₑ": 0.43, "electron_masses_by_direction_mₑ": {"in the ab plane": 0.5, "along c": 0.33}, "electron_density_of_states_mass_mₑ": 0.42, "effective_density_of_conduction_states_at_300_K_per_cm3": 6.9e+18, "distance_to_the_next_conduction_band_of_its_spin_eV": 0.71, "hole_mass_mₑ": 7.4, "hole_masses_by_direction_mₑ": {"in the ab plane": 7.2, "along c": 7.9}, "hole_density_of_states_mass_mₑ": 15, "effective_density_of_valence_states_at_300_K_per_cm3": 1.4e+21, "distance_to_the_next_valence_band_of_its_spin_eV": 0.0}, "ground_state": {"method": "r²SCAN+U", "program": "dft", "energy_above_hull_meV_per_atom": 0, "magnetic_order": "antiferromagnetic"}, "notes_on_the_results": {"notes": ["Two bands of one spin meet at the valence top.", "The gap of these bands, 1.25 eV, is well under HSE06's, 2.18, but HSE06 can overstate the gaps of such compounds, so either may be the nearer.", "The magnetic cell is twice as large as the crystal's primitive cell. That folds the bands, so the next band can be the same one, brought from another wavevector."], "on_the_method": {"known_error": "We have no test on magnets or on bands as narrow as its holes', whose masses depend strongly on the functional and the U, and whose real carriers often hop as small polarons."}}, "run_times": {"this_property": ["r²SCAN+U single point with band energies, 8 runs (44 atoms, 64 k-points, spin-polarised): from 1.8 min (bands at 62 k-points) to 4.5 min (bands at 226 k-points) on 16 vCPUs, summing to 23 min.", "BoltzTraP2, band interpolation and Boltzmann transport (44 atoms, 10 bands, 537 irreducible k-points): 11 s on 4 vCPUs (AMD EPYC).", "Together these used 6.1 vCPU-hours."]}}